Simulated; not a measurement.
{"step": "CCO* → C2* + O*", "face": "Ru(10-11)", "about": "Part of a network of reactions for the thermal atomic layer deposition of Ru on itself. The slab was cut from the crystal at rev-vdW-DF2's lattice (a = 2.711, c = 4.276 Å), and is 6.5 Å thick, with its lowest 50% of atoms held. In rev-vdW-DF2 its surface energy is 10% above that of the lowest face that was tried, (0001). In rev-vdW-DF2's tests of this slab with Cl, CO and an adatom, a finer k-mesh than the energies' moved an energy of adsorption by up to 0.02 eV (1.0%), a wider cell (where the site was the same) by 0.008 eV (0.4%), and more held layers by 0.09 eV (4.8%), where the percentages are of those energies' mean size.", "method": "Plane-wave PAW DFT in our DFT code. rev-vdW-DF2 made the structures and vibrations, from starts that learned potentials proposed, and r²SCAN+rVV10, optB88-vdW and RPBE are single points on those structures. optB88-vdW is close kin to rev-vdW-DF2, so their agreement shows little, and RPBE has no dispersion, so it binds large fragments too weakly. A star marks what is adsorbed. Each fragment is alone in its cell on a clean face, where a film that grows is crowded and rough. Energies are electronic, with no zero-point energy unless they say so. The slab is Ru56, with its lowest 28 atoms held, in a cell of 0.93 nm² by 22.5 Å, with a dipole correction. Its k-mesh is 2×2 shifted for structures and 3×3 for energies, which are extrapolated from a Gaussian smearing of 0.2 eV. Each energy had a search for lower electronic states. rev-vdW-DF2's also tested for a magnet, and the other methods have spin only where it found one. Wavenumbers are with the slab held still, so by the reduced mass the stretch of a bond to one of its atoms is too low, by up to about half where that atom is much the lighter. Reactants and products are each at their lowest found, and apart, from runs that aren't among those timed here. Atoms count as bonded within 1.22 times the sum of their covalent radii plus 0.1 Å, and hollows of different stacking aren't told apart.", "search": "The learned potential PET-MAD began 18 scans and 40 guesses with the bonds half made, and refined the lowest, which it also tried at 24 other places. Another learned potential climbed from 32 copies of the lowest tops. DFT tried 2 of the lowest paths, and a lower one may exist. Moves between sites and conformers are taken to be faster than the step. One calculator jumped between all these structures, which is the likely cause of any warning on its trajectory's energy.", "known_errors": ["Against 15 barriers of small molecules on Ru, Rh, Ir and NiAl, derived from measurements (three are those of functionals that match molecular beams, one of them RPBE), the mean absolute error was 0.41 eV (46% of the mean size) in rev-vdW-DF2, 0.50 (55%) in r²SCAN+rVV10, 0.35 (39%) in optB88-vdW and 0.16 (18%) in RPBE. On average rev-vdW-DF2 put the 7 from the gas 0.56 eV (77%) too low, the 5 splittings on the surface 0.29 eV (31%) too low and the 3 recombinations 0.28 eV (22%) too high. In rev-vdW-DF2, 29 differences between them of over 0.2 eV (0.87 on average) were 58% off, and 86% had the right sign. So rev-vdW-DF2 missed our pass mark (0.2 eV and 25%, with differences under 50% off and 85% right in sign). RPBE met it. Trends between faces are barely tested. No measured case had a halogen, a precursor or a large ligand, or was on Mo or a silicide.", "No measured case had B, Si, P, a bare cluster or a C–C scission, and the error in an energy of formation grows with each atom.", "A random 162 steps were searched again on PET-MAD alone, about three times as hard and from another seed. In rev-vdW-DF2 its top was over 0.1 eV lower (about 14% of a typical barrier) in 24, and that much higher in 11. Only 10 of the lower ones were converged saddles that lead to the products, and those were at most 0.5 eV lower.", "As a test of the program alone, VASP made r²SCAN+rVV10 single points on the same structures for 1099 steps of smaller fragments without spin. Its barriers differed from our DFT code's by a mean 0.004 eV (0.6% of their mean size), and by at most 0.03."], "outcome": "The top is a saddle that was converged on DFT's forces, with a negative curvature along its mode. DFT relaxations from its two sides gave the structures before and after it. Those could stop at 0.05 eV/Å, so either may be a shelf and no true minimum.", "top_above_the_reactants_eV": {"rev-vdW-DF2": 1.48, "r²SCAN+rVV10": 1.46, "optB88-vdW": 1.53, "RPBE": 1.85, "range": "0.39 eV, 25% of their mean size (0.07 eV without RPBE)"}, "reaction_energy_eV": {"rev-vdW-DF2": -0.18, "r²SCAN+rVV10": -0.36, "optB88-vdW": -0.07, "RPBE": 0.18, "range": "0.54 eV, 273% of their mean size (0.29 eV without RPBE)", "signs": "differ, but only by RPBE's"}, "rates": {"about": "By transition-state theory, at kT/h over the highest in free energy of the top and the two sides, with no tunnelling, diffusion or count of equivalent paths. Where two fragments meet, a constant is per site, and is to be multiplied by both coverages. The adsorbate's atoms vibrate harmonically on a rigid slab, with imaginary modes and those under 50 cm⁻¹ raised to that, which understates the entropy of what is loosely bound.", "°C": [200, 300, 400], "forward": {"rev-vdW-DF2_zero_point_change_to_the_top_eV": -0.09, "rev-vdW-DF2_prefactor_over_the_top_at_300_°C_per_s": "6.1e+11", "log10_rate_constant_per_s": {"rev-vdW-DF2": [-3.1, -0.5, 1.4], "r²SCAN+rVV10": [-2.9, -0.3, 1.5], "optB88-vdW": [-3.7, -0.9, 1.0], "RPBE": [-7.0, -3.7, -1.4], "range": [4.1, 3.4, 2.9], "range_without_RPBE": [0.8, 0.6, 0.5]}}, "backward": {"rev-vdW-DF2_zero_point_change_to_the_top_eV": -0.01, "rev-vdW-DF2_prefactor_over_the_top_at_300_°C_per_s": "9.2e+12", "log10_rate_constant_per_s": {"rev-vdW-DF2": [-4.6, -1.5, 0.6], "r²SCAN+rVV10": [-6.3, -2.9, -0.6], "optB88-vdW": [-3.9, -1.0, 1.1], "RPBE": [-4.7, -1.6, 0.6], "range": [2.4, 1.9, 1.7], "range_without_RPBE": [2.4, 1.9, 1.7]}}}, "in_rev-vdW-DF2": {"apart": {"CCO*": "C to 4 Ru", "C2*": "C to 4 Ru; C to 3 Ru", "O*": "O to 3 Ru"}, "along_the_path": {"before": {"eV_against_the_top_on_the_structures_mesh": -1.5, "parting_C2–O3_Å": 1.16, "bonded": "C to 4 Ru"}, "top": {"eV_against_the_top_on_the_structures_mesh": 0.0, "parting_C2–O3_Å": 1.85, "bonded": "C to 3 Ru; C to 2 Ru; O to 2 Ru"}, "after": {"eV_against_the_top_on_the_structures_mesh": -1.29, "parting_C2–O3_Å": 3.07, "bonded": "C to 3 Ru (×2); O to 3 Ru"}}, "at_the_top": {"bonds_to_the_slab_Å": {"C1–Ru(s)": [1.94, 2.15, 2.35], "C2–Ru(s)": [1.96, 2.28], "O3–Ru(s)": [2.03, 2.04]}, "own_bonds_Å": {"C1–C2": 1.36}, "bader_charge_e": -1.36, "bader_charges_e": {"C1": -0.46, "C2": -0.15, "O3": -0.75}, "work_function_eV": {"clean": 5.2, "with_it": 5.47}, "d_band_centre_of_the_bonded_atoms_when_clean_eV": -1.38, "largest_move_of_a_slab_atom_Å": 0.15, "wavenumbers_cm-1": "494i 198 263 304 379 453 518 585 1272", "structure_Å": "C1 0.00 0.00 1.08; C2 1.23 0.56 1.29; O3 2.64 -0.62 1.46; Ru(s) 1.61 -1.10 -0.23; Ru(s) -1.01 1.60 0.08; Ru(s) -1.11 -1.23 0.07; Ru(s) 1.69 1.68 -0.24; Ru(s) 3.86 0.22 0.07"}}, "run_times": ["a search for a fragment's poses with the learned potential PET-MAD (59 atoms): 428 s on 16 vCPUs (Intel Xeon).", "a search for a step's saddles with the learned potential PET-MAD (59 atoms): 304 s on 16 vCPUs (Intel Xeon).", "rev-vdW-DF2 search for a saddle and its ends in our DFT code, with the learned potential PET-MAD choosing the steps (59 atoms): 478 s on 16 vCPUs (AMD EPYC).", "rev-vdW-DF2 relaxation of a slab in our DFT code (56 atoms): 27 s on 16 vCPUs (AMD EPYC).", "rev-vdW-DF2 single point on a slab in our DFT code, with a search for lower electronic states, 3 runs (56 to 59 atoms): 19 to 424 s each on 16 vCPUs (AMD EPYC).", "r²SCAN+rVV10 single point on a slab in our DFT code, with a search for lower electronic states, 2 runs (56 to 59 atoms): 134 to 310 s each on 16 vCPUs (AMD EPYC, Intel Xeon).", "optB88-vdW single point on a slab in our DFT code, with a search for lower electronic states, 2 runs (56 to 59 atoms): 45 to 49 s each on 16 vCPUs (AMD EPYC).", "RPBE single point on a slab in our DFT code, with a search for lower electronic states, 2 runs (56 to 59 atoms): 65 to 88 s each on 16 vCPUs (Intel Xeon).", "searches for saddles and their ends with a learned potential, and not DFT (59 atoms): 16 s on one shared H100.", "rev-vdW-DF2 force constants of an adsorbate by finite differences in our DFT code (59 atoms): 171 s on 16 vCPUs (AMD EPYC)."]}